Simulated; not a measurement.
{"formula": "CrPdAl2", "space_group": "P4/mmm", "property": "optical response and colour of a metal", "method": {"name": "r²SCAN", "program": "dft", "known_error": "In our tests on 21 metals, its reflectance near 633 nm missed the measured one by 4 percentage points in the median, but by 19 to 28 in copper, TiN and AuAl₂, and in an earlier test by 38 in VN."}, "notes": ["The spectrum is that of independent particles, without local fields or spin–orbit coupling. The free electrons' damping isn't calculated, but taken as 0.1 eV. The transitions between bands are smeared by 0.1 eV, and their lifetimes, which would smooth peaks and dips, are left out.", "A reflectance is a flat surface's at normal incidence, and the colour is that of its mirror reflection in daylight. They and ε are means over polarisations. The film is free-standing and has that mean ε, and the sunlight is AM1.5G. The sphere is far smaller than the wavelength, and a value for a range is a mean over photon energy. The dip is the lowest clear local minimum from 390 to 750 nm, and its place is only rough.", "These are the figures of the magnetic order that is given, and can change much with that order. The plasma energy and colour can be far off if the moments are false.", "The lowest plasmon is taken as the first energy at which ε₁ rises through zero with an ε₂ under 2, or under 5 if that zero is sharp. The strongest peak of energy loss can lie far higher. Over 8 eV ε₁ often grazes zero, so the plasmon can be many eV wide, and another zero could have counted. Its energy hasn't been tested against measurement.", "The remaining notes are on the crystal's structure and ground state.", "r²SCAN puts the magnetic metals Cr, Fe and Co too low in energy beside many of their compounds, so one that has been made can seem unstable, most of all where that element is among its competing phases.", "r²SCAN can give a metal moments that are too large, or that the real one lacks, and can choose the wrong order."], "values": {"unscreened_plasma_energy_of_free_electrons_eV": 4.27, "least_unscreened_plasma_energy_over_polarisations_eV": 2.73, "polarisation_of_plasmon_and_onset": "across c", "lowest_plasmon_eV": 17.85, "interband_onset_eV": null, "reflectance_percent": {"450 nm": 49, "550 nm": 45, "633 nm": 49, "650 nm": 49}, "permittivity_at_633_nm": {"ε1": 4.5, "ε2": 18}, "dip_in_reflectance": {"wavelength_nm": 530, "reflectance_percent": 45}, "interband_ε2": {"0.5 eV": 14, "0.75 eV": 15, "1 eV": 15, "1.25 eV": 15, "1.5 eV": 19, "2 eV": 17, "3 eV": 15, "5 eV": 8.2}, "colour_CIELAB": {"L*": 74, "a*": 3, "b*": -2, "C*": 4}, "sunlight_absorbed_by_an_opaque_piece_percent": 50, "daylight_through_a_10_nm_film_percent": 27, "width_of_hyperbolic_range_eV": 0.0, "absorption_of_a_small_sphere_in_water_um2_per_um3": {"400 to 700 nm": 14, "700 to 1350 nm": 6.0}, "mean_interband_ε2_from_800_to_2500_nm": 15}, "structure": {"cell": {"a": 3.096, "c": 6.025}, "sites": [["Cr", "1a", 0, 0, 0], ["Pd", "1b", 0, 0, 0.5], ["Al", "2h", 0.5, 0.5, 0.2576]], "relaxed_in": "r²SCAN", "starting_structure": "a calculated one from the Alexandria database"}, "ground_state": {"method": "r²SCAN", "program": "dft", "energy_above_hull_meV_per_atom": 59, "magnetic_order": "antiferromagnetic"}, "notes_on_the_results": {"notes": ["The free electrons' plasma energy is 4.27 eV (4.9 across c and 2.7 along c). The plasmon is given for light polarised across c, where the crystal conducts best. That polarisation's ε₁ first rises through zero at 1.08 eV, but with an ε₂ of 14 that is too damped to count as a plasmon. The lowest zero that is sharp, or has little loss, is the plasmon at 17.85 eV.", "Up to 8 eV, the mean ε₂ of the transitions between bands has local peaks of 19 at 1.7 eV, 18 at 2.6 eV and 15 at 3.8 eV. For light polarised across c, the ε₂ of the transitions between bands is already over 1 at 0.3 eV, the lowest energy that is looked at, so no onset is given. A clear window, in which it stays under 1 just above the plasmon, is looked for only where the plasmon lies under 5 eV.", "The absorption of a small sphere of it in water has no strong, clear peak between 0.5 and 5 eV, but rises to 60 μm² per μm³ by 5 eV. The sphere's plasmon needs ε₁ near −3.5 and a small ε₂.", "From 0.47 eV to 1.07 eV, ε₁ is negative for one polarisation and positive for another, and that is the widest of several such stretches. But to count as hyperbolic it has to be larger in size than ε₂ in both, and no such range is 0.05 eV wide. Within that stretch it comes nearest at 0.82 eV, where ε is −14 + 18i across c and 14 + 18i along c."]}, "run_times": {"this_property": ["r²SCAN single point with independent-particle optics (8 atoms, 800 k-points, 400-point k-mesh for the optics, 95 bands, k·p interpolation between the k-points, spin-polarised): 3.0 min on 4 vCPUs (Intel Xeon)."]}}